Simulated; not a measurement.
{"series": "Wet etching by HF, with 1 further water molecule: Si(SiH₃)–SiH₃, with H or OH on the centre", "what_changes": "the number of OH groups on the centre", "about": "These values are gathered from the members' own records, and the series may have further members that aren't given here. A pair of members is compared in the methods that have both. The methods disagree on it if two put it in opposite orders, each by more than any stated margin, and it's otherwise too close to tell if one is within that margin. Signs are counted likewise. A percentage is null where the mean size is within the margin. Agreement between methods doesn't show that they're right.", "quantities": [{"quantity": "the free-energy barrier at 25 °C, in kJ/mol, as the largest rise from the separate reactants, their complex or an intermediate", "methods_and_checks": ["Each cluster is a free molecule, whose name gives the bond that breaks after a dash, or as atoms 1 and 2 of its SMILES, and one step's rate isn't a film's etch rate. The functionals' values are def2-TZVPD single points by PySCF 2.15.1, in SMD water unless another continuum is named, on B3LYP-D4's structures, which a learned potential proposed, and with B3LYP-D4's vibrations. Any CCSD(T) is Psi4 1.11's DLPNO, with MP2's correction to the basis limit and ωB97M-V's solvation. The separate reactants are the cluster alone, and the etchant with its waters, each at 1 mol/L but for water, which is pure. Every method's barrier is along the path whose top is the lowest found by ωB97M-V, though it may start from a minimum beside that path, and every method's highest free energy is on that same path, which needn't be the lowest by the other methods. These calculations missed their check against measurements. ωB97M-V's barriers are 13 kJ/mol (17%) off on average for molecules in water, and order 49 of 53 clearly different pairs rightly, but its differences are about as far off as the measured ones are large. Against films' etch rates it's 27 kJ/mol (30%) off for Si, Ge and their compounds, and 44 (54%) too low for metals' oxides. It orders only 24 of 35 clear pairs of films rightly, and wrongly makes nitride faster than silica in dilute HF, and Ge slower than Si in H₂O₂."], "members": [{"member": "SiH₂(SiH₃)–SiH₃", "note": "Associative. Its record lists a doubt.", "ωB97M-V": 149.2, "PBE0-D3(BJ)": 155.2, "r²SCAN-D4": 149.6, "LC-ωPBE-D3(BJ)": 162.5, "CCSD(T)": 165.9, "ωB97M-V in C-PCM": 176.1}, {"member": "Si(SiH₃)(OH)₂–SiH₃", "note": "Associative.", "ωB97M-V": 88.6, "PBE0-D3(BJ)": 93.6, "r²SCAN-D4": 85.2, "LC-ωPBE-D3(BJ)": 108.0, "CCSD(T)": 101.5, "ωB97M-V in C-PCM": 102.6}], "agreement": {"margin": 4.0, "all methods": {"on_each_member's_sign": {"agree": 2, "disagree": 0}, "on_each_pair's_order": {"agree": 1, "disagree": 0}}, "PBE0-D3(BJ) against ωB97M-V": {"on_each_member's_sign": {"agree": 2, "disagree": 0}, "on_each_pair's_order": {"agree": 1, "disagree": 0}, "mean_difference": 5.5, "mean_absolute_difference_as_percent_of_the_mean_size": 4.6, "mean_absolute_difference_in_changes_between_members_as_percent_of_their_mean_size": 1.7}, "r²SCAN-D4 against ωB97M-V": {"on_each_member's_sign": {"agree": 2, "disagree": 0}, "on_each_pair's_order": {"agree": 1, "disagree": 0}, "mean_difference": -1.5, "mean_absolute_difference_as_percent_of_the_mean_size": 1.6, "mean_absolute_difference_in_changes_between_members_as_percent_of_their_mean_size": 6.3}, "LC-ωPBE-D3(BJ) against ωB97M-V": {"on_each_member's_sign": {"agree": 2, "disagree": 0}, "on_each_pair's_order": {"agree": 1, "disagree": 0}, "mean_difference": 16.4, "mean_absolute_difference_as_percent_of_the_mean_size": 13.8, "mean_absolute_difference_in_changes_between_members_as_percent_of_their_mean_size": 10.1}, "CCSD(T) against ωB97M-V": {"on_each_member's_sign": {"agree": 2, "disagree": 0}, "on_each_pair's_order": {"agree": 1, "disagree": 0}, "mean_difference": 14.8, "mean_absolute_difference_as_percent_of_the_mean_size": 12.4, "mean_absolute_difference_in_changes_between_members_as_percent_of_their_mean_size": 6.3}, "ωB97M-V in C-PCM against ωB97M-V": {"on_each_member's_sign": {"agree": 2, "disagree": 0}, "on_each_pair's_order": {"agree": 1, "disagree": 0}, "mean_difference": 20.5, "mean_absolute_difference_as_percent_of_the_mean_size": 17.2, "mean_absolute_difference_in_changes_between_members_as_percent_of_their_mean_size": 21.3}}}, {"quantity": "the path's highest free energy above the separate reactants at 25 °C, in kJ/mol", "methods_and_checks": ["Each cluster is a free molecule, whose name gives the bond that breaks after a dash, or as atoms 1 and 2 of its SMILES, and one step's rate isn't a film's etch rate. The functionals' values are def2-TZVPD single points by PySCF 2.15.1, in SMD water unless another continuum is named, on B3LYP-D4's structures, which a learned potential proposed, and with B3LYP-D4's vibrations. Any CCSD(T) is Psi4 1.11's DLPNO, with MP2's correction to the basis limit and ωB97M-V's solvation. The separate reactants are the cluster alone, and the etchant with its waters, each at 1 mol/L but for water, which is pure. Every method's barrier is along the path whose top is the lowest found by ωB97M-V, though it may start from a minimum beside that path, and every method's highest free energy is on that same path, which needn't be the lowest by the other methods. These calculations missed their check against measurements. ωB97M-V's barriers are 13 kJ/mol (17%) off on average for molecules in water, and order 49 of 53 clearly different pairs rightly, but its differences are about as far off as the measured ones are large. Against films' etch rates it's 27 kJ/mol (30%) off for Si, Ge and their compounds, and 44 (54%) too low for metals' oxides. It orders only 24 of 35 clear pairs of films rightly, and wrongly makes nitride faster than silica in dilute HF, and Ge slower than Si in H₂O₂."], "members": [{"member": "SiH₂(SiH₃)–SiH₃", "ωB97M-V": 149.2, "PBE0-D3(BJ)": 155.2, "r²SCAN-D4": 149.6, "LC-ωPBE-D3(BJ)": 162.5, "CCSD(T)": 165.9, "ωB97M-V in C-PCM": 176.1}, {"member": "Si(SiH₃)(OH)₂–SiH₃", "ωB97M-V": 88.6, "PBE0-D3(BJ)": 93.6, "r²SCAN-D4": 85.2, "LC-ωPBE-D3(BJ)": 108.0, "CCSD(T)": 101.5, "ωB97M-V in C-PCM": 102.6}], "agreement": {"margin": 4.0, "all methods": {"on_each_member's_sign": {"agree": 2, "disagree": 0}, "on_each_pair's_order": {"agree": 1, "disagree": 0}}, "PBE0-D3(BJ) against ωB97M-V": {"on_each_member's_sign": {"agree": 2, "disagree": 0}, "on_each_pair's_order": {"agree": 1, "disagree": 0}, "mean_difference": 5.5, "mean_absolute_difference_as_percent_of_the_mean_size": 4.6, "mean_absolute_difference_in_changes_between_members_as_percent_of_their_mean_size": 1.7}, "r²SCAN-D4 against ωB97M-V": {"on_each_member's_sign": {"agree": 2, "disagree": 0}, "on_each_pair's_order": {"agree": 1, "disagree": 0}, "mean_difference": -1.5, "mean_absolute_difference_as_percent_of_the_mean_size": 1.6, "mean_absolute_difference_in_changes_between_members_as_percent_of_their_mean_size": 6.3}, "LC-ωPBE-D3(BJ) against ωB97M-V": {"on_each_member's_sign": {"agree": 2, "disagree": 0}, "on_each_pair's_order": {"agree": 1, "disagree": 0}, "mean_difference": 16.4, "mean_absolute_difference_as_percent_of_the_mean_size": 13.8, "mean_absolute_difference_in_changes_between_members_as_percent_of_their_mean_size": 10.1}, "CCSD(T) against ωB97M-V": {"on_each_member's_sign": {"agree": 2, "disagree": 0}, "on_each_pair's_order": {"agree": 1, "disagree": 0}, "mean_difference": 14.8, "mean_absolute_difference_as_percent_of_the_mean_size": 12.4, "mean_absolute_difference_in_changes_between_members_as_percent_of_their_mean_size": 6.3}, "ωB97M-V in C-PCM against ωB97M-V": {"on_each_member's_sign": {"agree": 2, "disagree": 0}, "on_each_pair's_order": {"agree": 1, "disagree": 0}, "mean_difference": 20.5, "mean_absolute_difference_as_percent_of_the_mean_size": 17.2, "mean_absolute_difference_in_changes_between_members_as_percent_of_their_mean_size": 21.3}}}, {"quantity": "the free energy of the whole reaction with the neutral reagent, between separate molecules with no explicit water at 25 °C, in kJ/mol", "methods_and_checks": ["Each cluster is a free molecule, whose name gives the bond that breaks after a dash, or as atoms 1 and 2 of its SMILES, and one step's rate isn't a film's etch rate. The functionals' values are def2-TZVPD single points by PySCF 2.15.1, in SMD water unless another continuum is named, on B3LYP-D4's structures, which a learned potential proposed, and with B3LYP-D4's vibrations. Any CCSD(T) is Psi4 1.11's DLPNO, with MP2's correction to the basis limit and ωB97M-V's solvation. The separate reactants are the cluster alone, and the etchant with its waters, each at 1 mol/L but for water, which is pure.", "Against eight measured equilibria, ωB97M-V's net reactions are 28 kJ/mol (109%) too favourable for the four in which HF replaces a borate's OH, and 6 (47%) off on average for the rest.", "Against the NBS tables (Wagman et al., J. Phys. Chem. Ref. Data 11, Suppl. 2, 1982), ωB97M-V in SMD hydrates a lone HF 14 kJ/mol (43%) too weakly, and a water 4 kJ/mol (16%) too strongly, which by itself makes the side with HF too high."], "members": [{"member": "SiH₂(SiH₃)–SiH₃", "ωB97M-V": -104.9, "PBE0-D3(BJ)": -81.4, "r²SCAN-D4": -97.3, "LC-ωPBE-D3(BJ)": -89.7, "CCSD(T)": -98.3, "ωB97M-V in C-PCM": -106.2}, {"member": "Si(SiH₃)(OH)₂–SiH₃", "ωB97M-V": -163.4, "PBE0-D3(BJ)": -140.1, "r²SCAN-D4": -158.7, "LC-ωPBE-D3(BJ)": -147.7, "CCSD(T)": -158.3, "ωB97M-V in C-PCM": -165.0}], "agreement": {"margin": 4.0, "all methods": {"on_each_member's_sign": {"agree": 2, "disagree": 0}, "on_each_pair's_order": {"agree": 1, "disagree": 0}}, "PBE0-D3(BJ) against ωB97M-V": {"on_each_member's_sign": {"agree": 2, "disagree": 0}, "on_each_pair's_order": {"agree": 1, "disagree": 0}, "mean_difference": 23.4, "mean_absolute_difference_as_percent_of_the_mean_size": 17.4, "mean_absolute_difference_in_changes_between_members_as_percent_of_their_mean_size": 0.3}, "r²SCAN-D4 against ωB97M-V": {"on_each_member's_sign": {"agree": 2, "disagree": 0}, "on_each_pair's_order": {"agree": 1, "disagree": 0}, "mean_difference": 6.15, "mean_absolute_difference_as_percent_of_the_mean_size": 4.6, "mean_absolute_difference_in_changes_between_members_as_percent_of_their_mean_size": 5.0}, "LC-ωPBE-D3(BJ) against ωB97M-V": {"on_each_member's_sign": {"agree": 2, "disagree": 0}, "on_each_pair's_order": {"agree": 1, "disagree": 0}, "mean_difference": 15.5, "mean_absolute_difference_as_percent_of_the_mean_size": 11.5, "mean_absolute_difference_in_changes_between_members_as_percent_of_their_mean_size": 0.9}, "CCSD(T) against ωB97M-V": {"on_each_member's_sign": {"agree": 2, "disagree": 0}, "on_each_pair's_order": {"agree": 1, "disagree": 0}, "mean_difference": 5.85, "mean_absolute_difference_as_percent_of_the_mean_size": 4.4, "mean_absolute_difference_in_changes_between_members_as_percent_of_their_mean_size": 2.6}, "ωB97M-V in C-PCM against ωB97M-V": {"on_each_member's_sign": {"agree": 2, "disagree": 0}, "on_each_pair's_order": {"agree": 1, "disagree": 0}, "mean_difference": -1.45, "mean_absolute_difference_as_percent_of_the_mean_size": 1.1, "mean_absolute_difference_in_changes_between_members_as_percent_of_their_mean_size": 0.5}}}]}